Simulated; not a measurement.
{"formula": "NaPtO3", "space_group": "R-3", "property": "Bader charges", "method": {"name": "r²SCAN, with Bader's analysis of the density", "program": "our DFT code", "known_error": "In our tests on over 100 crystals, our DFT code's and VASP's mean charges of an element differed by 0.01 e in the median, and by about 0.3 e at most, in perchlorates, where our DFT code's match a calculation with all the electrons."}, "notes": ["A Bader charge is not an oxidation state: in a salt it's usually smaller, and in an alloy it also counts how the atoms share the space.", "Our own script averages the atoms' charges, and gives any maximum of the density on a bond between two like atoms of a non-metal or metalloid to those atoms.", "Electrons between the atoms, as in an electride, count as an atom's unless the density has a maximum there.", "The values leave out spin–orbit coupling.", "The remaining notes are on the crystal's structure and ground state.", "Without a U, r²SCAN can turn an insulating oxide or halide with moments into a metal.", "The magnetic orders were compared without spin–orbit coupling, which is strong on Pt, and can change which is lowest.", "r²SCAN can give a metal moments that are too large, or that the real one lacks, and can choose the wrong order."], "caution": "The crystal's structure or ground state is in some doubt; see the notes after the results.", "values": {"mean_charges_e": {"Na": 0.89, "Pt": 1.81, "O": -0.9}, "mean_basin_volumes_Å3": {"Na": 8.3, "Pt": 12.1, "O": 14.1}}, "structure": {"cell": {"a": 5.276, "c": 15.624}, "sites": [["Na", "6c", 0, 0, 0.1415], ["Pt", "6c", 0, 0, 0.3361], ["O", "18f", 0.0078, 0.3809, 0.9304]], "relaxed_in": "r²SCAN", "starting_structure": "a calculated one from the Open Quantum Materials Database"}, "ground_state": {"method": "r²SCAN", "program": "our DFT code", "energy_above_hull_meV_per_atom": 40, "magnetic_order": "ferromagnetic", "kind_of_order_is_decided_in_this_method": false}, "notes_on_the_results": {"notes": ["The remaining notes are on the crystal's structure and ground state.", "The magnetic order is undecided, since the lowest states are too close to rank with confidence.", "The Pt ions lie on a symmetry axis and, by a rough count from the net moment, may have their d level partly filled, and no run started from a Jahn–Teller distortion that alternates from ion to ion. So r²SCAN could have missed a gap that needs such a distortion, or an order of the orbitals or charges.", "Spin–orbit coupling takes the ground state's density of states at the Fermi level from 0.08 to 0.29 per eV per atom."]}, "run_times": {"this_property": ["Our DFT code, r²SCAN single point with Bader charges (10 atoms, 800 k-points, spin-polarised): 20 s on 16 vCPUs (Intel Xeon)."]}}